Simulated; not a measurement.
{"step": "SiCl2N(C(CH3)(NCH(CH3)2))(CH(CH3)2)* → iPr-amd* + SiCl2*", "abbreviations": {"iPr-amd": "N,N'-diisopropylacetamidinate, C8H17N2"}, "face": "NiSi(111)", "about": "Part of a network of reactions for the thermal atomic layer deposition of NiSi on itself. The slab was cut from the crystal at rev-vdW-DF2's lattice (a = 5.156, b = 3.364, c = 5.600 Å), and is 8.2 Å thick, with its lowest 57% of atoms held and Ni and Si outermost. In rev-vdW-DF2 it had the lowest surface energy, by only 1 to 3%, of 39 endings of 9 low-index faces that aren't polar, each in its smallest cell, at chemical potentials midway between those of the film's equilibria with its two neighbouring solids. In rev-vdW-DF2's tests of this slab with Cl, CO and an adatom, a finer k-mesh than the energies' moved an energy of adsorption by up to 0.01 eV (0.8%), a wider cell (where the site was the same) by 0.009 eV (0.7%), and more held layers by 0.03 eV (2.3%), where the percentages are of those energies' mean size.", "method": "Plane-wave PAW DFT in our DFT code. rev-vdW-DF2 made the structures and vibrations, from starts that learned potentials proposed, and r²SCAN+rVV10, optB88-vdW and RPBE are single points on those structures. optB88-vdW is close kin to rev-vdW-DF2, so their agreement shows little, and RPBE has no dispersion, so it binds large fragments too weakly. A star marks what is adsorbed. Each fragment is alone in its cell on a clean face, where a film that grows is crowded and rough. Energies are electronic, with no zero-point energy unless they say so. The slab is Ni56Si64, with its lowest 68 atoms held, in a cell of 1.54 nm² by 27.5 Å, with a dipole correction. Its k-mesh is 2×2 shifted for structures and 3×3 shifted for energies, which are extrapolated from a Gaussian smearing of 0.2 eV. Each energy had a search for lower electronic states. rev-vdW-DF2's also tested for a magnet, and the other methods have spin only where it found one. Wavenumbers are with the slab held still, so by the reduced mass the stretch of a bond to one of its atoms is too low, by up to about half where that atom is much the lighter. Reactants and products are each at their lowest found, and apart, from runs that aren't among those timed here. Atoms count as bonded within 1.22 times the sum of their covalent radii plus 0.1 Å, and hollows of different stacking aren't told apart.", "search": "The learned potential PET-MAD began 18 scans and 40 guesses with the bonds half made, and refined the lowest, which it also tried at 24 other places. Another learned potential climbed from 32 copies of the lowest tops. DFT tried 3 of the lowest paths, and a lower one may exist. Moves between sites and conformers are taken to be faster than the step. One calculator jumped between all these structures, which is the likely cause of any warning on its trajectory's energy.", "known_errors": ["Against 15 barriers of small molecules on Ru, Rh, Ir and NiAl, derived from measurements (three are those of functionals that match molecular beams, one of them RPBE), the mean absolute error was 0.41 eV (46% of the mean size) in rev-vdW-DF2, 0.50 (55%) in r²SCAN+rVV10, 0.35 (39%) in optB88-vdW and 0.16 (18%) in RPBE. On average rev-vdW-DF2 put the 7 from the gas 0.56 eV (77%) too low, the 5 splittings on the surface 0.29 eV (31%) too low and the 3 recombinations 0.28 eV (22%) too high. In rev-vdW-DF2, 29 differences between them of over 0.2 eV (0.87 on average) were 58% off, and 86% had the right sign. So rev-vdW-DF2 missed our pass mark (0.2 eV and 25%, with differences under 50% off and 85% right in sign). RPBE met it. Trends between faces are barely tested. No measured case had a halogen, a precursor or a large ligand, or was on Mo or a silicide.", "A random 162 steps were searched again on PET-MAD alone, about three times as hard and from another seed. In rev-vdW-DF2 its top was over 0.1 eV lower (about 14% of a typical barrier) in 24, and that much higher in 11. Only 10 of the lower ones were converged saddles that lead to the products, and those were at most 0.5 eV lower.", "As a test of the program alone, VASP made r²SCAN+rVV10 single points on the same structures for 1099 steps of smaller fragments without spin. Its barriers differed from our DFT code's by a mean 0.004 eV (0.6% of their mean size), and by at most 0.03."], "outcome": "The top is a saddle that was converged on DFT's forces, with a negative curvature along its mode. DFT relaxations from its two sides gave the structures before and after it. Those could stop at 0.05 eV/Å, so either may be a shelf and no true minimum.", "top_above_the_reactants_eV": {"rev-vdW-DF2": 0.95, "r²SCAN+rVV10": 1.0, "optB88-vdW": 0.99, "RPBE": 1.17, "range": "0.22 eV, 21% of their mean size (0.05 eV without RPBE)"}, "reaction_energy_eV": {"rev-vdW-DF2": -0.57, "r²SCAN+rVV10": -0.7, "optB88-vdW": -0.55, "RPBE": -0.61, "range": "0.15 eV, 25% of their mean size (0.15 eV without RPBE)", "signs": "agree"}, "rates": {"about": "By transition-state theory, at kT/h over the highest in free energy of the top and the two sides, with no tunnelling, diffusion or count of equivalent paths. Where two fragments meet, a constant is per site, and is to be multiplied by both coverages. The adsorbate's atoms vibrate harmonically on a rigid slab, with imaginary modes and those under 50 cm⁻¹ raised to that, which understates the entropy of what is loosely bound.", "°C": [200, 300, 400], "forward": {"rev-vdW-DF2_zero_point_change_to_the_top_eV": -0.02, "rev-vdW-DF2_prefactor_over_the_top_at_300_°C_per_s": "3.2e+12", "log10_rate_constant_per_s": {"rev-vdW-DF2": [2.6, 4.3, 5.5], "r²SCAN+rVV10": [2.1, 3.9, 5.2], "optB88-vdW": [2.1, 4.0, 5.2], "RPBE": [0.2, 2.4, 3.9], "range": [2.4, 1.9, 1.6], "range_without_RPBE": [0.5, 0.4, 0.3]}}, "backward": {"rev-vdW-DF2_zero_point_change_to_the_top_eV": 0.06, "rev-vdW-DF2_prefactor_over_the_top_at_300_°C_per_s": "2.2e+12", "log10_rate_constant_per_s": {"rev-vdW-DF2": [-4.4, -1.5, 0.5], "r²SCAN+rVV10": [-6.4, -3.1, -0.8], "optB88-vdW": [-4.7, -1.7, 0.4], "RPBE": [-7.2, -3.8, -1.4], "range": [2.8, 2.3, 1.9], "range_without_RPBE": [2.0, 1.6, 1.3]}}}, "in_rev-vdW-DF2": {"apart": {"SiCl2N(C(CH3)(NCH(CH3)2))(CH(CH3)2)*": "N to 1 Si; Si to 1 Ni", "iPr-amd*": "C to 1 Si; N to 1 Si (×2)", "SiCl2*": "Si to 2 Si"}, "along_the_path": {"before": {"eV_against_the_top_on_the_structures_mesh": -0.93, "parting_N17–Si28_Å": 1.85, "bonded": "N to 1 Si; Si to 1 Ni"}, "top": {"eV_against_the_top_on_the_structures_mesh": 0.0, "parting_N17–Si28_Å": 2.4, "bonded": "N to 1 Si (×2); Si to 1 Ni and 1 Si"}, "after": {"eV_against_the_top_on_the_structures_mesh": -1.07, "parting_N17–Si28_Å": 3.85, "bonded": "N to 1 Si (×2); Si to 1 Ni and 1 Si"}}, "at_the_top": {"bonds_to_the_slab_Å": {"N6–Si(s)": [1.88], "N17–Si(s)": [2.07], "Si28–Ni(s)": [2.14], "Si28–Si(s)": [2.87]}, "own_bonds_Å": {"C1–C5": 1.5, "C5–N6": 1.34, "N6–C7": 1.51, "C7–C9": 1.53, "C7–C13": 1.53, "C5–N17": 1.38, "N17–C18": 1.52, "C18–C20": 1.53, "C18–C24": 1.55, "Si28–Cl29": 2.1, "Si28–Cl30": 2.1}, "bader_charge_e": -0.63, "bader_charges_e": {"C1": 0.02, "C5": 0.93, "N6": -1.35, "C7": 0.28, "C9": 0.03, "C13": 0.01, "N17": -1.26, "C18": 0.28, "C20": 0.01, "C24": 0.01, "Si28": 1.64, "Cl29": -0.73, "Cl30": -0.73}, "work_function_eV": {"clean": 4.92, "with_it": 3.95}, "d_band_centre_of_the_bonded_atoms_when_clean_eV": -2.01, "largest_move_of_a_slab_atom_Å": 0.19, "wavenumbers_cm-1": "157i 37 50 62 66 77 94 117 121 134 141 152 176 182 200 207 219 228 240 252 264 276 288 323 355 403 422 430 453 471 485 510 566 576 699 737 798 863 888 911 929 939 948 979 999 1003 1080 1103 1113 1122 1135 1153 1267 1279 1284 1329 1347 1352 1358 1373 1374 1403 1410 1428 1432 1433 1437 1442 1447 1450 1461 1470 1472 2908 2916 2940 2942 2945 2955 2977 2997 3011 3011 3012 3021 3022 3025 3051 3079 3148", "structure_Å": "C1 0.00 0.00 3.85; H2 -0.71 -0.56 4.45; H3 0.96 0.01 4.38; H4 -0.36 1.04 3.77; C5 0.15 -0.58 2.48; N6 1.28 -0.33 1.79; C7 2.38 0.52 2.38; H8 3.00 0.71 1.49; C9 3.30 -0.24 3.33; H10 4.18 0.39 3.53; H11 2.84 -0.51 4.29; H12 3.67 -1.17 2.85; C13 1.98 1.92 2.87; H14 1.13 2.32 2.30; H15 1.75 1.96 3.94; H16 2.84 2.59 2.69; N17 -0.85 -1.39 1.98; C18 -2.19 -1.49 2.71; H19 -2.74 -2.17 2.03; C20 -2.95 -0.17 2.74; H21 -2.89 0.37 1.79; H22 -4.01 -0.38 2.94; H23 -2.59 0.50 3.54; C24 -2.19 -2.16 4.10; H25 -2.40 -1.42 4.89; H26 -3.00 -2.91 4.14; H27 -1.26 -2.68 4.35; Si28 0.32 -3.48 1.82; Cl29 -1.09 -4.77 2.68; Cl30 1.65 -3.30 3.44; Si(s) 1.80 -0.93 0.08; Si(s) -1.16 -1.67 -0.05; Si(s) 0.22 -5.32 -0.38; Ni(s) 0.72 -3.02 -0.23"}}, "notes": ["Whatever has over nine atoms other than H is in a wider cell than the rest. Each energy is taken against its own cell's clean slab."], "run_times": ["a search for a fragment's poses with the learned potential PET-MAD (150 atoms): 1,570 s on 16 vCPUs (AMD EPYC).", "a search for a step's saddles with the learned potential PET-MAD (150 atoms): 2,806 s on 16 vCPUs (AMD EPYC).", "rev-vdW-DF2 search for a saddle and its ends in our DFT code, with the learned potential PET-MAD choosing the steps, 2 runs (150 atoms): 1,300 to 8,946 s each on 16 vCPUs (AMD EPYC, Intel Xeon).", "rev-vdW-DF2 relaxation of a slab in our DFT code (120 atoms): 55 s on 16 vCPUs (AMD EPYC).", "rev-vdW-DF2 single point on a slab in our DFT code, with a search for lower electronic states, 3 runs (120 to 150 atoms): 36 to 707 s each on 16 vCPUs (AMD EPYC).", "r²SCAN+rVV10 single point on a slab in our DFT code, with a search for lower electronic states, 2 runs (120 to 150 atoms): 214 to 311 s each on 16 vCPUs (AMD EPYC).", "optB88-vdW single point on a slab in our DFT code, with a search for lower electronic states, 2 runs (120 to 150 atoms): 69 to 366 s each on 16 vCPUs (AMD EPYC, Intel Xeon).", "RPBE single point on a slab in our DFT code, with a search for lower electronic states, 2 runs (120 to 150 atoms): 54 to 94 s each on 16 vCPUs (AMD EPYC).", "searches for saddles and their ends with a learned potential, and not DFT (150 atoms): 28 s on one shared H100.", "rev-vdW-DF2 force constants of an adsorbate by finite differences in our DFT code, 5 runs (150 atoms): 1,153 to 2,559 s each on 16 vCPUs (AMD EPYC, Intel Xeon)."]}